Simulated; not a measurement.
{"formula": "GeClF", "space_group": "P1", "property": "band gap", "method": {"name": "HSE06, without phonons or spin–orbit coupling, but for the values that name the coupling", "program": "dft"}, "notes": ["HSE06's band edges were sought on its k-mesh, at points where the ground state's bands lie at or near their edges, and where its own levels pointed to a narrower gap. So a place that symmetry doesn't fix is usually taken from those bands, and is only rough.", "Coordinates of k are in the reciprocal axes of the conventional cell."], "caution": "The crystal's structure or ground state is in some doubt; see the notes after the results.", "values": {"band_gap_eV": 5.17, "gap_type": "indirect", "valence_top_at": "near k = (0.15, 0.45, 0.43)", "conduction_bottom_at": "near k = (0.02, 0.39, −0.36)", "least_direct_gap_eV": 5.22, "least_direct_gap_at": "near k = (−0.03, 0.49, 0.31)", "band_gap_with_spin_orbit_eV": 5.12}, "structure": {"cell": {"a": 4.489, "b": 5.408, "c": 5.869, "alpha": 80.05, "beta": 87.55, "gamma": 66.63}, "sites": [["Ge", "1a", 0, 0, 0], ["Ge", "1a", 0.4469, 0.253, 0.5125], ["Cl", "1a", 0.2869, 0.5602, -0.0482], ["Cl", "1a", 0.6979, 0.8428, 0.3338], ["F", "1a", 0.1023, 0.1573, 0.5894], ["F", "1a", 0.6467, 0.0129, 0.8075]], "relaxed_in": "r²SCAN+rVV10", "starting_structure": "a calculated one from the Alexandria database"}, "ground_state": {"method": "r²SCAN+rVV10", "program": "dft", "energy_above_hull_meV_per_atom": 33, "band_gap_eV": 4.46, "magnetic_order": "none"}, "notes_on_the_results": {"notes": ["The gap with spin–orbit coupling is HSE06's, less the 0.05 eV that the coupling takes from the gap in r²SCAN on this structure.", "The remaining notes are on the crystal's structure and ground state.", "The crystal's relaxation moved far from the starting structure."], "on_the_method": {"known_error": "In our tests on ten ionic halides to which it gave 4 to 6 eV, HSE06 was 1.1 to 2.6 eV narrower than the measured band gap."}}, "run_times": {"this_property": ["HSE06 single point with band energies (6 atoms, 48 k-points, bands at 11 k-points): 16 s on 16 vCPUs (Intel Xeon).", "r²SCAN single point, 2 runs (6 atoms): 18 s (336 k-points) and 23 s (80 k-points) on 4 vCPUs (Intel Xeon).", "r²SCAN single point with band energies, 3 runs (6 atoms, 80 k-points): from 11 s (bands at 105 k-points) to 14 s (bands at 99 k-points) on 4 vCPUs (Intel Xeon), summing to 38 s.", "r²SCAN+SOC single point with band energies (6 atoms, 80 k-points, with a search for the band edges over many further k-points): 13 s on 16 vCPUs (AMD EPYC).", "Together these used 13 vCPU-minutes.", "Of these, the runs added for a study of the band edges with spin–orbit coupling (methods run: r²SCAN, r²SCAN+SOC) used 8.7 vCPU-minutes.", "A calculation may also rest on runs that weren't added for it."]}}